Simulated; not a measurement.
{"material": "In(101) on ZrO₂(111) (baddeleyite structure)", "family": "metal films on oxides and halides", "design": {"metal": "In(101)", "substrate": "ZrO2(111)"}, "interface": "In(101) on ZrO₂(111) (baddeleyite structure)", "metal_structure": "body-centred tetragonal", "model": "A clean film on a clean face, at 0 K. It is strained to a common cell with at least six of its atoms to a layer, and never to a smaller one or a multiple of that, even where the two lattices match, so it usually meets the face at many different sites. The work of adhesion is the work to part them, or twice the metal's surface energy if that is less. The contact angle follows from it by the Young–Dupré equation.", "method": "r²SCAN+rVV10 with PAW at 450 eV, in the DFT code. The learned potential PET-MAD searched for the face's reconstruction and the film's placing, and DFT relaxed the lowest that it found, with the ceramic's lower half held and the film's outer layers rigid. There is no dipole correction. Each material's crystal and surface energy, and an insulator's band edges, were calculated once beforehand, and aren't among this design's timed runs.", "check_against_measurements": {"summary": "The work of adhesion was compared with published wetting, mostly read at second hand (Harding 1970, Ogino 1973, Li 1992, Gladkikh 2015, and others). Nearly all is of liquid drops, whose works were divided by 0.78, the median ratio of the liquids' measured tensions to the calculated surface energies. On 46 pairs, changes were 0.73 J/m² off, against 0.84 for predicting none, but changes of substrate alone were no better than predicting none, and Fe, Co and Ni on silica came out about 1 J/m² too low. So the least change is supported only for a change of metal. A single contact angle, fitted to all pairs, does better, at 0.60. Pairs that reacted in the laboratory were left out, though some are allowed here, such as Ti on MgO. The angle was not scored, and the height and the barrier are unchecked. Three pairs that were found later, on Y₂O₃ and BaTiO₃, were missed by 0.4 to 0.6 J/m², and leave those figures nearly as they are. Only 16 of the listed crystals were compared, so the rest are unchecked, as are films of Sb, Bi and compounds.", "properties": {"work of adhesion": {"bar": "missed, with an error in a change of 0.73 J/m² where at most 0.45 was allowed, and 73% of signs right where 80% were needed", "least_change_taken_as_resolved": "0.8 J/m²"}}, "failed": {"a work of adhesion's change between two substrates": "an error in a change of 0.68 J/m², against a bar of 0.45 and 0.60 for predicting no change"}}, "warnings": ["A barrier below about 1 eV may be no barrier at all, since r²SCAN's Fermi level stops near its own conduction edge, which lies up to 0.8 eV below HSE06's."], "caution": "Some of these results are doubtful; see the notes after them.", "work_of_adhesion_J_per_m2": 0.55, "work_to_part_J_per_m2": 0.55, "work_to_part_before_sides_relax_J_per_m2": 0.64, "work_to_part_by_PET_MAD_J_per_m2": 0.24, "given_back_as_sides_relax_J_per_m2": {"film": 0.03, "ceramic": 0.06}, "contact_angle_degrees": 86, "metal_surface_energy_J_per_m2": 0.52, "ceramic_surface_energy_mean_of_both_faces_J_per_m2": 1.57, "first_layer_above_highest_ceramic_atom_angstrom": 2.23, "first_layer_to_nearest_ceramic_atom": {"In–O": {"least_angstrom": 2.28, "mean_angstrom": 2.9, "film_atoms": 16, "film_atoms_near_the_least": 5, "near_means_within_angstrom": 0.35}, "In–Zr": {"least_angstrom": 3.37, "mean_angstrom": 3.69, "film_atoms": 16, "film_atoms_near_the_least": 9, "near_means_within_angstrom": 0.35}}, "in_the_top_angstrom_of_a_cell_of_the_bare_face": "4 O and 1 Zr", "area_angstrom2": 148.3, "film_principal_strains": [0.0128, -0.0369], "angle_as_laid_between_film_shortest_in_plane_bond_and_face_shortest_repeat_degrees": 32.8, "k_mesh": [3, 2, 1], "electron_barrier_with_HSE06_edges_eV": 0.99, "ceramic_HSE06_gap_on_its_mesh_eV": 5.23, "barrier_range_over_the_middle_atoms_eV": 0.87, "barrier_definition": "The bulk's HSE06 conduction edge, lined up on the electrostatic potential at the slab's middle atoms, less the slab's r²SCAN+rVV10 Fermi level. The range is the span of those atoms' line-ups. That span is between single sites of a thin, relaxed slab, and isn't the mean's error. In 173 test designs the innermost atoms alone moved the mean by at most about 0.25 eV.", "bulk_HSE06_and_r2SCAN_edges_seconds_on_16_CPUs": 103, "crystals": ["ZrO₂ is indexed in P21/c, with a = 5.131 Å, b = 5.232 Å, c = 5.290 Å, β = 99.2°, as DFT relaxed it."], "structure_relaxed_by_PET_MAD": {"cell_angstrom": [[-10.472, 6.743, 0.0], [-11.512, -6.743, 0.0], [0.0, 0.0, 29.58]], "elements": ["O", "O", "O", "O", "O", "O", "O", "O", "O", "O", "O", "O", "Zr", "Zr", "Zr", "Zr", "Zr", "Zr", "Zr", "Zr", "Zr", "Zr", "Zr", "Zr", "O", "O", "O", "O", "O", "O", "O", "O", "O", "O", "O", "O", "O", "O", "O", "O", "O", "O", "O", "O", "O", "O", "O", "O", "Zr", "Zr", "Zr", "Zr", "Zr", "Zr", "Zr", "Zr", "Zr", "Zr", "Zr", "Zr", "O", "O", "O", "O", "O", "O", "O", "O", "O", "O", "O", "O", "O", "O", "O", "O", "O", "O", "O", "O", "O", "O", "O", "O", "Zr", "Zr", "Zr", "Zr", "Zr", "Zr", "Zr", "Zr", "Zr", "Zr", "Zr", "Zr", "O", "O", "O", "O", "O", "O", "O", "O", "O", "O", "O", "O", "In", "In", "In", "In", "In", "In", "In", "In", "In", "In", "In", "In", "In", "In", "In", "In", "In", "In", "In", "In", "In", "In", "In", "In", "In", "In", "In", "In", "In", "In", "In", "In", "In", "In", "In", "In", "In", "In", "In", "In", "In", "In", "In", "In", "In", "In", "In", "In", "In", "In", "In", "In", "In", "In", "In", "In", "In", "In", "In", "In", "In", "In", "In", "In"], "positions_angstrom": [[-11.336, 3.567, 5.5], [-15.52, -3.177, 5.5], [-8.192, -3.177, 5.5], [-15.732, 2.902, 5.769], [-8.403, 2.902, 5.769], [-12.588, -3.841, 5.769], [-3.177, -1.284, 5.839], [-17.834, -1.284, 5.839], [-10.505, -1.284, 5.839], [-6.686, -0.474, 6.024], [-9.83, 6.27, 6.024], [-14.014, -0.474, 6.024], [-11.669, 5.273, 6.437], [-15.854, -1.471, 6.437], [-8.526, -1.471, 6.437], [-4.935, -1.862, 6.503], [-8.079, 4.881, 6.503], [-12.264, -1.862, 6.503], [-10.31, 2.312, 6.693], [-14.494, -4.432, 6.693], [-17.638, 2.312, 6.693], [-14.295, 1.599, 6.773], [-6.967, 1.599, 6.773], [-11.151, -5.144, 6.773], [-8.874, 0.697, 7.093], [-1.545, 0.697, 7.093], [-16.202, 0.697, 7.093], [-12.226, 1.574, 7.156], [-4.898, 1.574, 7.156], [-9.082, -5.169, 7.156], [-10.03, 4.116, 7.619], [-14.214, -2.627, 7.619], [-6.886, -2.627, 7.619], [-14.348, 3.471, 7.751], [-7.02, 3.471, 7.751], [-11.204, -3.272, 7.751], [-4.719, -0.917, 8.326], [-19.375, -0.917, 8.326], [-12.047, -0.917, 8.326], [-12.206, 5.175, 8.499], [-16.39, -1.568, 8.499], [-9.062, -1.568, 8.499], [-14.226, 0.945, 8.73], [-6.898, 0.945, 8.73], [-11.082, -5.798, 8.73], [-10.292, 1.859, 8.908], [-2.964, 1.859, 8.908], [-17.62, 1.859, 8.908], [-12.204, 0.882, 9.282], [-4.876, 0.882, 9.282], [-19.532, 0.882, 9.282], [-8.779, 0.402, 9.359], [-1.451, 0.402, 9.359], [-16.107, 0.402, 9.359], [-14.085, 4.445, 9.516], [-18.27, -2.299, 9.516], [-10.941, -2.299, 9.516], [-10.646, 3.965, 9.628], [-14.831, -2.781, 9.628], [-7.507, -2.778, 9.626], [-12.5, 2.987, 10.007], [-5.183, 2.983, 10.005], [-9.369, -3.764, 10.002], [-5.485, -2.84, 10.205], [-8.619, 3.895, 10.213], [-12.812, -2.834, 10.204], [-3.319, -0.346, 10.401], [-17.976, -0.337, 10.401], [-10.654, -0.338, 10.395], [-10.81, 5.768, 10.577], [-15.016, -0.976, 10.585], [-7.671, -0.976, 10.578], [-8.526, 1.361, 11.18], [-12.688, -5.36, 11.167], [-15.811, 1.382, 11.177], [-12.834, 0.753, 11.294], [-5.487, 0.743, 11.298], [-20.144, 0.737, 11.302], [-10.619, 3.277, 11.805], [-14.811, -3.442, 11.794], [-7.49, -3.47, 11.79], [-13.961, 4.128, 11.834], [-6.626, 4.158, 11.833], [-10.819, -2.6, 11.824], [-15.903, 3.236, 12.151], [-8.548, 3.205, 12.154], [-12.748, -3.52, 12.155], [-12.513, 2.569, 12.199], [-5.206, 2.571, 12.181], [-9.402, -4.176, 12.184], [-7.378, -0.037, 12.377], [-0.109, -0.038, 12.385], [-14.736, -0.046, 12.38], [-3.828, -0.48, 12.439], [-18.511, -0.461, 12.425], [-11.183, -0.458, 12.417], [-5.696, -1.416, 12.813], [-8.828, 5.324, 12.866], [-13.023, -1.4, 12.818], [-1.869, -0.617, 13.049], [-16.532, -0.579, 13.107], [-9.181, -0.643, 13.085], [-14.412, 1.93, 13.19], [-7.06, 1.929, 13.116], [-11.27, -4.805, 13.148], [-11.506, 1.228, 13.432], [-4.123, 1.271, 13.412], [-18.837, 1.257, 13.442], [-25.56, 1.814, 15.552], [-22.893, 0.307, 16.103], [-21.501, 3.063, 15.707], [-20.408, -1.567, 15.616], [-19.0, 1.149, 15.747], [-19.648, 5.502, 15.404], [-28.136, 3.54, 15.89], [-16.293, -0.52, 15.652], [-17.142, 3.648, 15.872], [-28.462, 0.257, 16.061], [-24.134, 4.618, 15.627], [-14.502, 2.014, 15.633], [-25.856, -1.42, 16.006], [-22.244, 7.229, 15.848], [-23.236, -2.996, 15.887], [-31.009, 2.091, 15.985], [-25.986, 3.809, 18.553], [-23.363, 2.188, 18.67], [-23.249, 5.56, 18.565], [-20.762, 0.399, 18.672], [-20.596, 3.923, 18.681], [-20.363, 7.234, 18.687], [-18.13, -1.242, 18.605], [-18.012, 2.176, 18.631], [-17.776, 5.528, 18.694], [-28.969, 2.184, 18.676], [-15.36, 0.536, 18.68], [-15.162, 3.84, 18.677], [-26.335, 0.519, 18.702], [-12.51, 2.187, 18.677], [-23.784, -1.255, 18.677], [-21.117, -2.866, 18.698], [-27.06, 2.363, 21.38], [-24.442, 0.677, 21.38], [-24.182, 4.049, 21.38], [-21.824, -1.009, 21.38], [-21.564, 2.363, 21.38], [-21.304, 5.734, 21.38], [-19.206, -2.695, 21.38], [-18.946, 0.677, 21.38], [-18.686, 4.049, 21.38], [-29.939, 0.677, 21.38], [-16.328, -1.009, 21.38], [-16.068, 2.363, 21.38], [-27.321, -1.009, 21.38], [-13.45, 0.677, 21.38], [-24.703, -2.695, 21.38], [-22.085, -4.381, 21.38], [-25.127, 2.526, 24.08], [-22.509, 0.841, 24.08], [-22.249, 4.212, 24.08], [-19.891, -0.845, 24.08], [-19.631, 2.526, 24.08], [-19.371, 5.898, 24.08], [-27.745, 4.212, 24.08], [-17.013, 0.841, 24.08], [-16.753, 4.212, 24.08], [-28.005, 0.841, 24.08], [-24.867, 5.898, 24.08], [-14.135, 2.526, 24.08], [-25.387, -0.845, 24.08], [-21.989, 7.584, 24.08], [-22.769, -2.531, 24.08], [-30.623, 2.526, 24.08]]}, "structure_relaxed_by_DFT": {"cell_angstrom": [[-10.472, 6.743, 0.0], [-11.512, -6.743, 0.0], [0.0, 0.0, 29.58]], "elements": ["O", "O", "O", "O", "O", "O", "O", "O", "O", "O", "O", "O", "Zr", "Zr", "Zr", "Zr", "Zr", "Zr", "Zr", "Zr", "Zr", "Zr", "Zr", "Zr", "O", "O", "O", "O", "O", "O", "O", "O", "O", "O", "O", "O", "O", "O", "O", "O", "O", "O", "O", "O", "O", "O", "O", "O", "Zr", "Zr", "Zr", "Zr", "Zr", "Zr", "Zr", "Zr", "Zr", "Zr", "Zr", "Zr", "O", "O", "O", "O", "O", "O", "O", "O", "O", "O", "O", "O", "O", "O", "O", "O", "O", "O", "O", "O", "O", "O", "O", "O", "Zr", "Zr", "Zr", "Zr", "Zr", "Zr", "Zr", "Zr", "Zr", "Zr", "Zr", "Zr", "O", "O", "O", "O", "O", "O", "O", "O", "O", "O", "O", "O", "In", "In", "In", "In", "In", "In", "In", "In", "In", "In", "In", "In", "In", "In", "In", "In", "In", "In", "In", "In", "In", "In", "In", "In", "In", "In", "In", "In", "In", "In", "In", "In", "In", "In", "In", "In", "In", "In", "In", "In", "In", "In", "In", "In", "In", "In", "In", "In", "In", "In", "In", "In", "In", "In", "In", "In", "In", "In", "In", "In", "In", "In", "In", "In"], "positions_angstrom": [[-11.336, 3.567, 5.5], [-15.52, -3.177, 5.5], [-8.192, -3.177, 5.5], [-15.732, 2.902, 5.769], [-8.403, 2.902, 5.769], [-12.588, -3.841, 5.769], [-3.177, -1.284, 5.839], [-17.834, -1.284, 5.839], [-10.505, -1.284, 5.839], [-6.686, -0.474, 6.024], [-9.83, 6.27, 6.024], [-14.014, -0.474, 6.024], [-11.669, 5.273, 6.437], [-15.854, -1.471, 6.437], [-8.526, -1.471, 6.437], [-4.935, -1.862, 6.503], [-8.079, 4.881, 6.503], [-12.264, -1.862, 6.503], [-10.31, 2.312, 6.693], [-14.494, -4.432, 6.693], [-17.638, 2.312, 6.693], [-14.295, 1.599, 6.773], [-6.967, 1.599, 6.773], [-11.151, -5.144, 6.773], [-8.874, 0.697, 7.093], [-1.545, 0.697, 7.093], [-16.202, 0.697, 7.093], [-12.226, 1.574, 7.156], [-4.898, 1.574, 7.156], [-9.082, -5.169, 7.156], [-10.03, 4.116, 7.619], [-14.214, -2.627, 7.619], [-6.886, -2.627, 7.619], [-14.348, 3.471, 7.751], [-7.02, 3.471, 7.751], [-11.204, -3.272, 7.751], [-4.719, -0.917, 8.326], [-19.375, -0.917, 8.326], [-12.047, -0.917, 8.326], [-12.206, 5.175, 8.499], [-16.39, -1.568, 8.499], [-9.062, -1.568, 8.499], [-14.226, 0.945, 8.73], [-6.898, 0.945, 8.73], [-11.082, -5.798, 8.73], [-10.292, 1.859, 8.908], [-2.964, 1.859, 8.908], [-17.62, 1.859, 8.908], [-12.204, 0.882, 9.282], [-4.876, 0.882, 9.282], [-19.532, 0.882, 9.282], [-8.779, 0.402, 9.359], [-1.451, 0.402, 9.359], [-16.107, 0.402, 9.359], [-14.085, 4.445, 9.516], [-18.27, -2.299, 9.516], [-10.941, -2.299, 9.516], [-10.643, 3.962, 9.657], [-14.825, -2.781, 9.653], [-7.491, -2.781, 9.656], [-12.509, 2.995, 9.994], [-5.188, 2.987, 9.987], [-9.373, -3.761, 9.986], [-5.482, -2.831, 10.182], [-8.618, 3.893, 10.179], [-12.811, -2.83, 10.174], [-3.318, -0.346, 10.375], [-17.974, -0.337, 10.374], [-10.651, -0.343, 10.367], [-10.805, 5.766, 10.562], [-15.005, -0.974, 10.559], [-7.67, -0.977, 10.558], [-8.52, 1.365, 11.145], [-12.662, -5.348, 11.124], [-15.799, 1.392, 11.136], [-12.798, 0.758, 11.283], [-5.468, 0.749, 11.276], [-20.121, 0.743, 11.278], [-10.604, 3.239, 11.753], [-14.8, -3.466, 11.749], [-7.478, -3.494, 11.745], [-13.976, 4.122, 11.814], [-6.642, 4.153, 11.789], [-10.829, -2.61, 11.788], [-15.886, 3.227, 12.176], [-8.54, 3.202, 12.156], [-12.739, -3.528, 12.15], [-12.493, 2.592, 12.241], [-5.201, 2.584, 12.192], [-9.385, -4.166, 12.186], [-7.381, -0.044, 12.373], [-0.087, -0.034, 12.388], [-14.729, -0.04, 12.367], [-3.848, -0.477, 12.436], [-18.512, -0.468, 12.412], [-11.193, -0.467, 12.404], [-5.726, -1.412, 12.759], [-8.851, 5.318, 12.809], [-13.04, -1.412, 12.774], [-1.875, -0.571, 12.982], [-16.54, -0.562, 13.033], [-9.187, -0.642, 13.035], [-14.419, 1.906, 13.162], [-7.069, 1.92, 13.077], [-11.27, -4.807, 13.119], [-11.518, 1.191, 13.431], [-4.14, 1.27, 13.382], [-18.854, 1.245, 13.413], [-25.541, 1.874, 15.497], [-22.981, 0.21, 15.875], [-21.453, 2.888, 15.702], [-20.371, -1.51, 15.605], [-18.881, 1.138, 15.71], [-19.649, 5.412, 15.354], [-28.128, 3.588, 15.629], [-16.207, -0.481, 15.643], [-17.063, 3.674, 15.571], [-28.499, 0.376, 15.995], [-24.038, 4.624, 15.538], [-14.417, 2.013, 15.601], [-25.906, -1.336, 15.89], [-22.179, 7.197, 15.799], [-23.295, -2.932, 15.297], [-31.084, 2.15, 15.825], [-25.824, 3.919, 18.327], [-23.23, 2.241, 18.444], [-23.16, 5.694, 18.478], [-20.64, 0.5, 18.496], [-20.519, 4.057, 18.518], [-20.289, 7.386, 18.535], [-17.959, -1.101, 18.413], [-17.922, 2.374, 18.423], [-17.722, 5.685, 18.559], [-28.912, 2.428, 18.482], [-15.27, 0.679, 18.567], [-15.123, 3.948, 18.463], [-26.283, 0.68, 18.537], [-12.425, 2.371, 18.379], [-23.777, -1.192, 18.468], [-21.125, -2.738, 18.45], [-27.105, 2.276, 21.209], [-24.487, 0.591, 21.209], [-24.227, 3.962, 21.209], [-21.869, -1.095, 21.209], [-21.609, 2.276, 21.209], [-21.349, 5.648, 21.209], [-19.251, -2.781, 21.209], [-18.991, 0.591, 21.209], [-18.731, 3.962, 21.209], [-29.983, 0.591, 21.209], [-16.373, -1.095, 21.209], [-16.113, 2.276, 21.209], [-27.365, -1.095, 21.209], [-13.495, 0.591, 21.209], [-24.747, -2.781, 21.209], [-22.129, -4.467, 21.209], [-25.171, 2.44, 23.908], [-22.553, 0.754, 23.908], [-22.293, 4.126, 23.908], [-19.935, -0.932, 23.908], [-19.675, 2.44, 23.908], [-19.415, 5.812, 23.908], [-27.789, 4.126, 23.908], [-17.057, 0.754, 23.908], [-16.797, 4.126, 23.908], [-28.049, 0.754, 23.908], [-24.911, 5.812, 23.908], [-14.179, 2.44, 23.908], [-25.431, -0.932, 23.908], [-22.033, 7.498, 23.908], [-22.813, -2.617, 23.908], [-30.667, 2.44, 23.908]]}, "notes_on_the_results": {"warnings": ["The first layer's atoms have moved sideways against one another by 0.6 Å in rms, so that layer has turned or rearranged under the rest of the film, and the results are for that structure. In PET-MAD this placing takes 0.24 J/m² to part, against a median of 0.24 for all 16."]}, "run_times": ["search of a film's placings with PET-MAD (172 atoms): 115 s on 16 vCPUs (AMD EPYC).", "r²SCAN+rVV10 relaxation of a slab, 5 runs (64 to 172 atoms): 50 to 659 s each on 16 vCPUs (AMD EPYC).", "r²SCAN+rVV10 levels of a slab (172 atoms): 126 s on 16 vCPUs (AMD EPYC)."]}